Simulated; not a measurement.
{"property": "migration barrier of a dopant or an impurity", "host": "MgO", "host_structure": "rock-salt", "guest": "Ni", "defect": "interstitial Ni", "charge": 2, "unpaired_electrons": 2, "choice_of_charge": "A rough first look in r²SCAN tried the charges +2, +1 and 0. This one was taken as the lowest of those over part of the gap. It needn't be the stable one at a given Fermi level.", "definition": "The highest point of the lowest path that was found on which the guest can travel without end in at least one direction, counted from the defect's lowest form (a form is a relaxed local minimum), at a fixed charge and spin. As for diffusion in equilibrium, the path needn't pass through that form, though a guest that starts there has to get out of it first. The guest may take a host atom's site while that atom stays beside it (within 3.3 Å for the lowest form, unless the path has a lower one, and about 4.7 Å on the way, or 0.3 Å more in the larger cell). It leaves out the energy to form the defect, and any trapping at others.", "method": "Plane-wave PAW DFT in our DFT code, on the host's r²SCAN lattice, with the supercell fixed and all atoms free. Forms were relaxed from many starts and joined by climbing-image elastic bands, in r²SCAN at 420 eV, in 128 sites with one mean-value k-point. The search then went on from its low forms and hops in 250 sites with the Γ point. In all it took 71 relaxations and 50 bands in r²SCAN. r²SCAN's barrier is from single points on the deciding structures, at 520 eV with one mean-value k-point. HSE06's adds to each of those the change from r²SCAN to HSE06 in the 128-site cell, where both relaxed the forms and the bands. HSE06 had no search of its own. The number of unpaired electrons was held, and a path on which it changes could be lower. A charged cell has a uniform background, and no correction, which would nearly cancel in a barrier. There is no zero-point, thermal, spin–orbit or added dispersion term.", "known_errors": "Against measured barriers of interstitials, r²SCAN missed 13 in covalent semiconductors, mostly silicon, by 0.11 eV on average (at worst 0.75 too low); 5 of H, Li and He in TiO₂, SnO₂ and In₂O₃ by 0.42 eV on average (at worst 1.15 too low); and 10 loosely measured ones, most in nitrides, by 0.43 eV on average (at worst 1.15 too low). HSE06 did about as well. None was of a halogen or in HfO₂, ZrO₂ or Al₂O₃, and a measured barrier can include trapping or be along a harder direction. The search can miss a lower form or path. A second one, with other random starts and twice the effort, moved 3 of 97 barriers by over 0.1 eV. VASP, on the same structures, came within 0.02 eV of 18 r²SCAN barriers of closed-shell defects in hosts with a gap, on average, and 0.11 at worst.", "migration_barrier_eV": {"r2SCAN": 0.32, "HSE06": 0.29}, "r2SCAN_barrier_is_for_travel": "in all three dimensions", "directions": {"about": "These are r²SCAN's as relaxed, and those by extent count from form A. Directions and planes are in the conventional cell, and stand for their equivalents, which together may span more dimensions than one path does. All but the lowest had a lighter search, and so are upper bounds.", "r2SCAN_barriers_by_extent_of_travel_eV": {"in all three dimensions": 0.32}}, "path": {"about": "Structures and energies here are r²SCAN's as relaxed, before the final single points, and energies count from form A. A letter stands for all of a form's copies by symmetry, and a hop may be taken either way. Up to five of the lowest forms are listed, with those on the path. Other atoms than those named may lie well off their sites.", "forms": {"A": {"r2SCAN_energy_eV": 0.0, "is": "Ni between the sites. Nearest to the guest are 4 O at 1.76 to 1.93 Å."}, "B": {"r2SCAN_energy_eV": 0.1, "is": "Ni 0.8 Å from a site of Mg, with a displaced Mg atom 2.2 Å from it. Nearest to the guest are 3 O at 1.85 Å and 1 Mg at 2.20 Å."}}, "hops": [{"hop": 1, "between": ["A", "A"], "largest_moves": "Ni by 2.5 Å", "r2SCAN_energies_along_it_eV": [0.0, 0.0, 0.05, 0.32, 0.11, 0.01, 0.03, 0.0], "is_the_highest": true, "its_moments_or_occupations_change_on_the_way": true}, {"hop": 2, "between": ["A", "A"], "largest_moves": "Ni by 0.5 Å", "r2SCAN_energies_along_it_eV": [0.0, 0.02, 0.03, 0.02, 0.0]}], "a_sequence_of_hops_that_repeats": [1, 2], "at_the_highest_saddle": "Nearest to the guest are 2 O at 1.81 Å and 2 Mg at 2.16 Å."}, "r2SCAN_as_relaxed_by_sites_in_the_supercell_eV": {"128": 0.39, "250": 0.32, "128, for the larger cell's form and saddle": 0.38}, "structures": {"about": "The cells are the host's r²SCAN ones. The atoms are those within 4.5 Å of the guest, in Å from it, as r²SCAN relaxed them. The saddle needn't lie beside the lowest form.", "space_group": "Fm-3m (225)", "conventional_cell_ang": [[4.204, 0.0, 0.0], [0.0, 4.204, 0.0], [0.0, 0.0, 4.204]], "supercell_ang": [[0.0, 10.511, 10.511], [10.511, 0.0, 10.511], [10.511, 10.511, 0.0]], "lowest_form": ["Ni 0.00 0.00 0.00", "O 0.95 -1.04 1.05", "O 0.80 1.24 -1.23", "O -1.24 -0.85 -1.21", "O -1.24 1.21 0.85", "Mg 1.08 -1.15 -1.56", "Mg 1.08 1.56 1.15", "Mg -1.57 -1.12 1.13", "Mg -1.40 1.37 -1.36", "Mg 3.01 -0.91 0.92", "Mg 0.86 -3.07 0.92", "Mg 0.86 -0.91 3.08", "O 2.97 -0.90 -1.22", "O 2.97 1.23 0.90", "O 0.85 -3.03 -1.23", "O 0.85 1.23 3.04", "O -1.27 -3.03 0.90", "O -1.27 -0.90 3.03", "Mg 2.97 1.22 -1.22", "Mg -1.26 -3.03 -1.21", "Mg -1.26 1.22 3.04", "O 0.85 -0.90 -3.42", "O 0.85 3.42 0.90", "O -3.44 -0.90 0.90", "Mg 0.84 1.23 -3.37", "Mg 0.84 3.37 -1.23", "Mg -1.27 -0.88 -3.37", "Mg -1.27 3.37 0.89", "Mg -3.41 -0.89 -1.22", "Mg -3.41 1.23 0.89", "O -1.27 1.22 -3.34", "O -1.27 3.35 -1.22", "O -3.38 1.22 -1.22", "O 2.96 -3.01 0.89", "O 2.96 -0.89 3.01", "O 0.84 -3.01 3.02", "Mg 3.01 -3.05 -1.20", "Mg 3.01 1.21 3.06", "Mg -1.25 -3.05 3.06"], "highest_saddle": ["Ni 0.00 0.00 0.00", "O 0.00 -1.28 1.28", "O 0.00 1.28 -1.28", "Mg 0.00 1.53 1.53", "Mg 0.00 -1.53 -1.53", "O -1.86 1.02 1.02", "O -1.86 -1.02 -1.02", "O 1.86 1.02 1.02", "O 1.86 -1.02 -1.02", "Mg -2.09 1.13 -1.13", "Mg -2.09 -1.13 1.13", "Mg 2.09 1.13 -1.13", "Mg 2.09 -1.13 1.13", "Mg 0.00 3.26 -1.09", "Mg 0.00 -1.09 3.26", "Mg 0.00 -3.26 1.09", "Mg 0.00 1.09 -3.26", "O 0.00 1.08 3.33", "O 0.00 3.33 1.08", "O 0.00 -3.33 -1.08", "O 0.00 -1.08 -3.33", "O -2.10 -1.05 3.19", "O -2.10 3.19 -1.05", "O -2.10 -3.19 1.05", "O 2.10 -1.05 3.19", "O -2.10 1.05 -3.19", "O 2.10 3.19 -1.05", "O 2.10 -3.19 1.05", "O 2.10 1.05 -3.19", "Mg -2.11 1.04 3.25", "Mg -2.11 3.25 1.04", "Mg -2.11 -3.25 -1.04", "Mg 2.11 1.04 3.25", "Mg 2.11 3.25 1.04", "Mg -2.11 -1.04 -3.25", "Mg 2.11 -3.25 -1.04", "Mg 2.11 -1.04 -3.25", "O -4.15 -1.04 1.04", "O -4.15 1.04 -1.04", "O 4.15 -1.04 1.04", "O 4.15 1.04 -1.04", "Mg -4.20 1.05 1.05", "Mg 4.20 -1.05 -1.05", "Mg 4.20 1.05 1.05", "Mg -4.20 -1.05 -1.05"]}, "warnings_in_any_run_including_those_set_aside": {"cutoff_below_recommended": "The cutoff of 420 eV is below the recommended 500 eV.", "changed_orbitals": "An atom's p, d or f electrons moved to other orbitals or atoms between two SCF runs.", "lost_moment": "An atom or the cell lost its initial magnetic moment.", "changed_spin": "The magnetic moment of an atom or the cell changed by 0.2 Bohr magnetons between two SCF runs.", "neb_electronic_states": "The barrier may be based on energies from two different electronic states.", "neb_end_point": "The first end point is at least 0.092 eV higher than another geometry on the same side of the energy maximum, so the barrier from this end point is underestimated."}, "run_times": ["a first look at one charge, with several r²SCAN relaxations side by side, in our DFT code (129 atoms): 707 s on 16 vCPUs (AMD EPYC).", "a stretch of the search, which is many r²SCAN relaxations and elastic bands, in our DFT code, 6 runs (129 to 251 atoms): 2,307 to 8,845 s each on 16 vCPUs (AMD EPYC).", "r²SCAN single point, in our DFT code, 4 runs (129 atoms): 20 to 46 s each on 16 vCPUs (AMD EPYC).", "r²SCAN single point, at the higher cutoff and on the finer mesh, in our DFT code, 3 runs (251 atoms): 141 to 157 s each on 16 vCPUs (AMD EPYC).", "relaxations in r²SCAN and then in HSE06, in our DFT code, 2 runs (129 atoms): 299 to 391 s each on 16 vCPUs (AMD EPYC).", "elastic bands in r²SCAN and then in HSE06, with their ends' relaxations, in our DFT code (129 atoms): 2,100 s on 16 vCPUs (AMD EPYC).", "elastic bands in r²SCAN and then in HSE06, with their ends' relaxations, in our DFT code (129 atoms): 1,306 s on 32 vCPUs (AMD EPYC).", "HSE06 single point, in our DFT code (129 atoms): 187 s on 16 vCPUs (AMD EPYC)."]}